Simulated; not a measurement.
{"formula": "K3Li2PbF9", "space_group": "P-3m1", "property": "effective masses", "method": {"name": "r²SCAN without spin–orbit coupling or phonons, as the bare bands' conductivity masses, averaged over each edge's carriers at 300 K", "program": "The DFT code and BoltzTraP2 26.3.1", "known_error": "We have no test on bands as narrow as its holes', whose masses depend strongly on the functional, and whose real carriers often hop as small polarons, while in our tests the electrons' masses of 12 semiconductors were 8% off HSE06's."}, "notes": ["A carrier's mass is the harmonic mean over directions.", "The distance to the next band is the least at one k-point, among the states within 0.1 eV of the edge.", "Spin–orbit coupling on its heavy atoms can change the masses markedly.", "Values are capped at 50 mₑ. A heavier mass is only rough, and the interpolation's noise can make it far too light.", "The remaining notes are on the crystal's structure and ground state.", "The gap of a halide in r²SCAN is typically 25 to 35% too narrow, by our tests."], "values": {"electron_mass_mₑ": 1.3, "electron_masses_by_direction_mₑ": {"in the ab plane": 1.1, "along c": 2.2}, "electron_density_of_states_mass_mₑ": 1.3, "effective_density_of_conduction_states_at_300_K_per_cm3": 3.5e+19, "conduction_bottom_at": "Γ", "distance_to_the_next_conduction_band_eV": "over 5", "hole_mass_mₑ": 5.1, "hole_masses_by_direction_mₑ": {"in the ab plane": 3.4, "along c": "over 50"}, "hole_density_of_states_mass_mₑ": 10, "effective_density_of_valence_states_at_300_K_per_cm3": 8.3e+20, "valence_top_at": "A", "distance_to_the_next_valence_band_eV": 0.0}, "structure": {"cell": {"a": 5.761, "c": 7.451}, "sites": [["K", "1a", 0, 0, 0], ["K", "2d", "1/3", "2/3", 0.2747], ["Li", "2d", "1/3", "2/3", 0.883], ["Pb", "1b", 0, 0, 0.5], ["F", "3e", 0.5, 0, 0], ["F", "6i", 0.1669, 0.8331, 0.6647]], "relaxed_in": "r²SCAN", "starting_structure": "a calculated one from the Alexandria database"}, "ground_state": {"method": "r²SCAN", "program": "dft", "energy_above_hull_meV_per_atom": 50, "magnetic_order": "none"}, "notes_on_the_results": {"notes": ["Electrons, whose edge lies at Γ: 1.07 mₑ in the ab plane and 2.16 along c, with a harmonic mean of 1.28. Their density-of-states mass, with all bands and valleys, is 1.25 mₑ. At the edge's own wavevector, the next band lies 5.70 eV higher. Among the states within 0.1 eV of the edge, that vertical distance falls to about 5.47 eV.", "The valence band comes within 0.02 eV of its top at Γ too.", "Holes, whose edge lies at A: 3.42 mₑ in the ab plane and over 350 along c, with a harmonic mean of 5.10. Their band comes within 0.02 eV of that edge at Γ, where the gap counts as direct. Their density-of-states mass, with all bands and valleys, is 10.3 mₑ. At the edge's own wavevector, the next band lies 0.05 eV lower. Among the states within 0.1 eV of the edge, that vertical distance falls to zero."]}, "run_times": {"this_property": ["r²SCAN single point with band energies, 2 runs (15 atoms, 48 k-points): 8 s (bands at 1 k-point) and 15 s (bands at 38 k-points) on 4 vCPUs (Intel Xeon).", "r²SCAN single point with band energies, 4 runs (15 atoms, 48 k-points): from 11 s (bands at 217 k-points) to 18 s (bands at 320 k-points) on 16 vCPUs (Intel Xeon), summing to 57 s.", "BoltzTraP2, band interpolation and Boltzmann transport (15 atoms, 4 bands, 490 irreducible k-points): 6 s on 4 vCPUs (AMD EPYC).", "Together these used 17 vCPU-minutes."]}}